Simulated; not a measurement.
{"reaction": "Ga(OMe)3 → GaH(OMe)2 + HCHO", "what": "β-Hydride elimination from OMe in trimethoxogallium, in the gas", "ligands": {"OMe": "methoxo"}, "about": "Each species is calculated as one uncharged molecule in vacuum, in its lowest form found, whatever its form in a real solid, liquid or vapour. Molecules are chosen to fill series, and some have never been made.", "series": ["β-Hydride elimination from OMe in M(OMe)3, in the gas", "β-Hydride elimination from X in GaX3, in the gas", "β-Hydride elimination from OMe in Ga(OMe)Z2, in the gas"], "method": {"program": "The DFT code, in Gaussian basis sets, with all electrons and scalar relativity (X2C).", "structures": "Shapes, conformers and spins were searched with the learned potential OrbMol-v2. The lowest few of each spin were then relaxed in PBE0-D3(BJ), which also gave the harmonic vibrations. That used x2c-TZVPPall on C and H, and the energies' basis on other atoms.", "energies": "Single points on those structures, each with a search for lower electronic states, in x2c-TZVPPall (quadruple zeta from K on) with added diffuse functions, and with no counterpoise correction. Open shells are unrestricted, and so is a singlet where that lowers it. Each species has the spin that is lowest in ωB97M-V, which is the main method. ωB97M(2) is a double hybrid.", "CCSD(T)": "On restricted Hartree–Fock orbitals, in x2c-TZVPPall, plus MP2's change on going to x2c-QZVPPall with added diffuse functions. Hf to Hg instead have cc-pwCVTZ-PP and cc-pwCVQZ-PP, with core potentials. The valence is correlated, with any shells just under it, and the rest is frozen. It isn't extrapolated to a complete basis.", "thermal_terms": "An ideal gas at 1 bar, of rigid rotors with PBE0-D3(BJ)'s unscaled harmonic vibrations. The entropy of modes under about 100 cm⁻¹ is damped by Grimme's formula. Only one conformer counts, so entropies and free energies of floppy molecules are rough. All the methods share these terms, and the spin–orbit shift.", "charges_and_bond_orders": "Intrinsic charges and spin populations come from the DFT code's own form of intrinsic atomic orbitals, and bond orders are Wiberg–Mayer indices in similar orbitals.", "spin_orbit_coupling": "Only degenerate radicals' first-order lowering is counted, from their PBE0 orbitals, or for a free atom from the DFT code's built-in PBE atom."}, "check_against_measurements": "This kind of step is unchecked, as the check had no such case. On 16 measured enthalpies of reductive elimination (of H2, CH4, SiH4 or a halogen, mostly from groups 13 and 14), ωB97M-V is off by a mean of 11 kJ/mol (3.7%), and passes the marks that were set beforehand.", "check_of_the_search": "Of 139 random reactions that were searched again, with 2.5 times the effort and other random starts, 0 of 263 species and 2 of 32 saddles came out over 4 kJ/mol lower. The largest fall in a barrier was 41 kJ/mol (13%). The reaction enthalpies moved by a mean of 0.1 kJ/mol (0.04%). That leaves out 1 whose repeat hadn't ended.", "products_less_reactants": {"enthalpy_at_298_K_kJ_per_mol": {"ωB97M-V": 116.8, "PBE0-D3(BJ)": 126.2, "r²SCAN-D4": 124.8, "ωB97M(2)": 120.1, "CCSD(T)": 121.5}, "agreement": "The 5 values agree on its sign. They span 9 kJ/mol, or 8% of ωB97M-V's.", "its_parts_kJ_per_mol": {"ωB97M-V electronic energy": 137.3, "spin–orbit shift": 0.0, "PBE0-D3(BJ) zero-point energy": -21.2, "heating to 298 K": 0.7}, "PBE0-D3(BJ)_entropy_at_298_K_J_per_mol_K": 150, "ωB97M-V_Gibbs_energy_at_1_bar_kJ_per_mol": {"298 K": 72, "500 K": 38, "700 K": 4}, "D3(BJ)_dispersion's_part_of_PBE0's_value_kJ_per_mol": 5.5}, "barrier": {"path": "One step, in the reactant's spin, in which a hydrogen moves from the ligand's β carbon to the centre, through a four-membered ring. No other mechanism was searched, and one may be faster.", "search": "It's the lowest found in 32 tries with the learned potential OrbMol-v2, refined in PBE0-D3(BJ). Only the potential's own saddle, which lies close by, was followed downhill to both sides.", "check_against_measurements": "This reaction counts as unchecked, as the check had too few cases like it. A check on 9 measured activation energies (of β-hydride elimination from alkyls of B, Al and Ga, and of the decay of SiH4, Si2H6 and GeH4) missed its marks, as only 5 gave a saddle in PBE0. With ωB97M-V added for such saddles, 9 of the same cases give one, and ωB97M-V is off by a mean of 10 kJ/mol (6.3%), and most on Si2H6, whose saddle lies under its products. Its changes between like molecules are 83% off, and too few are clear for a verdict.", "from_the_separate_reactants_to_the_saddle_without_tunnelling": {"enthalpy_at_298_K_kJ_per_mol": {"ωB97M-V": 168.0, "PBE0-D3(BJ)": 163.8, "r²SCAN-D4": 153.4, "ωB97M(2)": 173.2, "CCSD(T)": 173.6}, "agreement": "The 5 values agree on its sign. They span 20 kJ/mol, or 12% of ωB97M-V's.", "its_parts_kJ_per_mol": {"ωB97M-V electronic energy": 185.7, "spin–orbit shift": 0.0, "PBE0-D3(BJ) zero-point energy": -15.0, "heating to 298 K": -2.7}, "PBE0-D3(BJ)_entropy_at_298_K_J_per_mol_K": -11, "ωB97M-V_Gibbs_energy_at_1_bar_kJ_per_mol": {"298 K": 171, "500 K": 171, "700 K": 171}, "D3(BJ)_dispersion's_part_of_PBE0's_value_kJ_per_mol": -2.4}, "saddle_in_PBE0-D3(BJ)": {"imaginary_wavenumber_cm⁻¹": 476, "breaking": [{"bond": "C–H", "length_Å": 1.734, "order": 0.27}, {"bond": "Ga–O", "length_Å": 2.065, "order": 0.33}], "forming": [{"bond": "Ga–H", "length_Å": 1.648, "order": 0.54}], "moving_hydrogen's_intrinsic_charge_e": -0.14, "centre's_intrinsic_charge_e": 1.13, "atoms_Å": "Ga 0.000 0.000 0.000; C 1.027 -1.360 -2.169; O 0.153 -0.351 -1.730; H 0.952 -1.424 -3.257; H 2.070 -1.143 -1.911; H 0.767 -2.344 -1.759; C -0.715 2.655 0.106; O -0.896 1.372 0.662; H -0.907 2.676 -0.972; H 0.297 3.038 0.283; H -1.423 3.333 0.589; C 1.582 -0.880 1.451; O 1.936 0.081 0.713; H 1.244 -0.703 2.481; H 1.915 -1.904 1.234; H -0.037 -1.309 1.001"}}, "rates": {"method": "Transition-state theory for this one path, with no tunnelling or recrossing. It's capped where the step or its reverse would outrun the collisions of hard spheres 5 Å across. It's the forward rate alone, in the high-pressure limit, so a small molecule at a reactor's pressure can be far slower, and a surface far faster. The rates aren't checked against measurements, and an error of 10 kJ/mol changes one 8-fold at 300 °C. The methods share their entropies, whose error can be tenfold too, and isn't in the spread.", "200 °C": {"log10_of_the_rate_per_s": {"ωB97M-V": -5.9, "PBE0-D3(BJ)": -5.5, "r²SCAN-D4": -4.3, "ωB97M(2)": -6.5, "CCSD(T)": -6.6}, "spread_across_methods_in_powers_of_ten": 2.2, "in_ωB97M-V": {"set_by": "the saddle", "ΔH_kJ_per_mol": 168, "log10_of_the_prefactor_of_exp(−ΔH/RT)_per_s": 12.6}}, "300 °C": {"log10_of_the_rate_per_s": {"ωB97M-V": -2.5, "PBE0-D3(BJ)": -2.2, "r²SCAN-D4": -1.2, "ωB97M(2)": -3.0, "CCSD(T)": -3.0}, "spread_across_methods_in_powers_of_ten": 1.8, "in_ωB97M-V": {"set_by": "the saddle", "ΔH_kJ_per_mol": 168, "log10_of_the_prefactor_of_exp(−ΔH/RT)_per_s": 12.7}}, "400 °C": {"log10_of_the_rate_per_s": {"ωB97M-V": -0.1, "PBE0-D3(BJ)": 0.2, "r²SCAN-D4": 1.0, "ωB97M(2)": -0.5, "CCSD(T)": -0.6}, "spread_across_methods_in_powers_of_ten": 1.6, "in_ωB97M-V": {"set_by": "the saddle", "ΔH_kJ_per_mol": 168, "log10_of_the_prefactor_of_exp(−ΔH/RT)_per_s": 12.9}}}, "species": [{"species": "Ga(OMe)3", "name": "trimethoxogallium", "formula": "C3H9GaO3", "spin": "singlet", "starts_relaxed": {"by the learned potential": 32, "by DFT, until clearly higher": 1}, "in_PBE0-D3(BJ)": {"bonds_to_the_centre": [{"ligand": "OMe", "count": 3, "distances_Å": {"Ga–O": 1.76}, "bond_order": 0.84, "relaxed_force_constant_N_per_m": 395, "ligand's_intrinsic_charge_e": -0.42}], "angles_degrees": {"O–Ga–O": [120]}, "centre's_charge_e": {"intrinsic": 1.27, "Bader": 1.88}, "dipole_moment_D": 0.0, "highest_filled_level_eV": -7.85, "orbital_gap_eV": 6.95, "zero_point_energy_kJ_per_mol": 328.5, "entropy_at_298_K_J_per_mol_K": 441, "strongest_harmonic_infrared_bands_[cm⁻¹,km/mol]": [[665, 191], [1113, 666], [1209, 51], [3013, 252], [3086, 185]], "atoms_Å": "Ga 0.000 0.000 0.000; C 0.867 -0.958 -2.456; O 0.198 0.064 -1.748; H 0.190 -1.392 -3.197; H 1.725 -0.533 -2.985; H 1.229 -1.764 -1.810; C -1.374 2.407 0.144; O -0.844 1.298 0.838; H -1.217 2.353 -0.938; H -0.907 3.326 0.512; H -2.450 2.473 0.330; C 0.507 -1.449 2.313; O 0.644 -1.363 0.910; H 1.498 -1.490 2.774; H -0.028 -2.367 2.570; H -0.036 -0.603 2.745"}}, {"species": "GaH(OMe)2", "name": "hydridodimethoxogallium", "formula": "C2H7GaO2", "spin": "singlet", "starts_relaxed": {"by the learned potential": 32, "by DFT, until clearly higher": 2}, "in_PBE0-D3(BJ)": {"bonds_to_the_centre": [{"ligand": "H", "count": 1, "distances_Å": {"Ga–H": 1.53}, "bond_order": 0.91, "relaxed_force_constant_N_per_m": 248, "ligand's_intrinsic_charge_e": -0.15}, {"ligand": "OMe", "count": 1, "distances_Å": {"Ga–O": 1.761}, "bond_order": 0.89, "relaxed_force_constant_N_per_m": 397, "ligand's_intrinsic_charge_e": -0.43}, {"ligand": "OMe", "count": 1, "distances_Å": {"Ga–O": 1.774}, "bond_order": 0.83, "relaxed_force_constant_N_per_m": 370, "ligand's_intrinsic_charge_e": -0.44}], "angles_degrees": {"H–Ga–O": [123, 124], "O–Ga–O": [113]}, "centre's_charge_e": {"intrinsic": 1.02, "Bader": 1.61}, "dipole_moment_D": 1.34, "highest_filled_level_eV": -7.67, "orbital_gap_eV": 6.97, "zero_point_energy_kJ_per_mol": 237.2, "entropy_at_298_K_J_per_mol_K": 373, "strongest_harmonic_infrared_bands_[cm⁻¹,km/mol]": [[569, 129], [1120, 287], [1134, 111], [2068, 83], [2990, 92]], "atoms_Å": "Ga 0.000 0.000 0.000; H -0.551 -0.022 1.427; C -0.513 -0.133 -2.737; O -1.025 -0.164 -1.423; H 0.575 -0.018 -2.769; H -0.776 -1.061 -3.253; H -0.964 0.699 -3.286; C 2.713 0.344 0.581; O 1.717 0.199 -0.398; H 2.315 0.393 1.603; H 3.280 1.262 0.400; H 3.411 -0.499 0.536"}}, {"species": "HCHO", "name": "formaldehyde", "formula": "CH2O", "smiles": "C=O", "spin": "singlet"}], "run_times": ["search over shapes, conformers and spins, with the learned potential OrbMol-v2, 3 runs (4 to 16 atoms): 12 to 97 s each on 4 vCPUs (AMD EPYC, Intel Xeon).", "PBE0-D3(BJ) relaxations and vibrations, in the DFT code (16 atoms): 135 s on 8 vCPUs (AMD EPYC).", "single points in four functionals, with PBE0's charges and bond orders, in the DFT code, 2 runs (16 atoms): 98 to 100 s each on 8 vCPUs (AMD EPYC).", "PBE0-D3(BJ) relaxations and vibrations, in the DFT code, 2 runs (4 to 12 atoms): 8 to 153 s each on 4 vCPUs (AMD EPYC).", "single points in four functionals, with PBE0's charges and bond orders, in the DFT code, 2 runs (4 to 12 atoms): 11 to 69 s each on 4 vCPUs (AMD EPYC).", "CCSD(T) in a triple-zeta basis, and MP2 in a quadruple-zeta one, in the DFT code, 3 runs (12 to 16 atoms): 48 to 210 s each on 16 vCPUs (AMD EPYC).", "CCSD(T) in a triple-zeta basis, and MP2 in a quadruple-zeta one, in the DFT code (4 atoms): 4 s on 4 vCPUs (AMD EPYC).", "search for the saddle point, with the learned potential OrbMol-v2 (16 atoms): 335 s on 4 vCPUs (AMD EPYC).", "PBE0-D3(BJ) saddle search and vibrations, in the DFT code (16 atoms): 115 s on 8 vCPUs (AMD EPYC)."]}